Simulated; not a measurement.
{"formula": "La6IrGa2", "space_group": "Amm2", "property": "relaxed structure and formation energy", "method": {"name": "r²SCAN", "program": "dft", "known_error": "On alloys and other crystals with few anions or none in our tests, it missed measured formation enthalpies by 0.05 eV per atom and volumes by 1.5% on average. Its competing phases and elements may have used any of our builds. Put on one zero, their energies agreed within 0.13 meV per atom in nine of ten, but about one magnetic run in fifty ended in another state."}, "notes": ["The values with spin–orbit coupling rest on a further run, with no atom moved. All the others leave it out.", "The hull is built from a list of measured and predicted phases of these elements, in the same method. Most of those were relaxed by a learned potential and then loosely by DFT, which in a few left the potential's cell as it was.", "In our tests the cohesive energies of 22 transition metals missed by 0.4 eV per atom on average, and a compound carries its elements' errors in proportion.", "The states at the Fermi level are averaged over about 0.1 eV.", "A label such as La1 counts that element's sites, in the structure's order.", "The formation energy is relative to double hcp La, fcc Ir and α-Ga.", "Our list of phases has no other structure of this formula, so none was compared."], "structure": {"cell": {"a": 4.568, "b": 14.514, "c": 7.963}, "sites": [["La", "2a", 0, 0, 0], ["La", "2b", 0.5, 0, 0.3632], ["La", "4d", 0, 0.2103, 0.3857], ["La", "4e", 0.5, 0.1281, 0.7171], ["Ir", "2a", 0, 0, 0.6214], ["Ga", "4e", 0.5, 0.164, 0.0985]], "relaxed_in": "r²SCAN", "before_relaxation": {"source": "a calculated one from the Alexandria database", "space_group": "Amm2", "cell": {"a": 4.529, "b": 14.469, "c": 8.07}, "sites": [["La", "2a", 0, 0, 0], ["La", "2b", 0.5, 0, 0.3586], ["La", "4d", 0, 0.2086, 0.3856], ["La", "4e", 0.5, 0.1275, 0.7166], ["Ir", "2a", 0, 0, 0.6167], ["Ga", "4e", 0.5, 0.1645, 0.0962]]}}, "values": {"formation_energy_eV_per_atom": -0.538, "energy_above_hull_meV_per_atom": 29, "cohesive_energy_eV_per_atom": 4.58, "band_gap_eV": 0.0, "states_at_fermi_level_per_eV_per_atom": 0.75, "unenhanced_sommerfeld_coefficient_mJ_per_K2_per_mol_of_atoms": 1.77, "density_g_per_cm3": 7.33, "volume_Å3_per_atom": 29.33, "magnetic_order": "none", "formation_energy_with_spin_orbit_eV_per_atom": -0.535, "band_gap_with_spin_orbit_eV": 0.0, "states_at_fermi_level_with_spin_orbit_per_eV_per_atom": 0.76, "dimensions_of_bonding": 3, "is_polar": true, "nearest_neighbours_Å": {"La–Ir": 3.01, "La–Ga": 3.08}, "neighbours": {"La1": "1 Ir at 3.01 Å, 4 Ga at 3.39 Å and 6 La (2 at 3.68 and 4 at 3.71 Å)", "La2": "2 Ir at 3.07 Å, 2 Ga at 3.18 Å and 8 La (2 at 3.38, 2 at 3.68 and 4 at 3.82 Å) [distorted cuboctahedron]", "La3": "4 Ga (2 at 3.30 and 2 at 3.38 Å), 6 La (2 at 3.54, 2 at 3.69 and 2 at 3.82 Å) and 1 Ir at 3.58 Å", "La4": "2 Ir at 3.04 Å, 2 Ga at 3.08 and 3.16 Å and 8 La at 3.38 to 3.72 Å", "Ir": "9 La (7 at 3.01 to 3.07 and 2 at 3.58 Å)", "Ga": "9 La at 3.08 to 3.39 Å"}, "lowest_mixture_of_other_formulas": [{"formula": "La5Ga3", "space_group": "P4/ncc", "share_of_atoms": 0.556, "formation_energy_eV_per_atom": -0.557, "structure_is_from": "the Materials Project"}, {"formula": "La5Ir2", "space_group": "C2/c", "share_of_atoms": 0.389, "formation_energy_eV_per_atom": -0.608, "structure_is_from": "the Materials Project"}, {"formula": "La3Ga", "space_group": "P2_1/c", "share_of_atoms": 0.056, "formation_energy_eV_per_atom": -0.38, "structure_is_from": "our own calculations"}], "energy_above_that_mixture_meV_per_atom": 29}, "notes_on_the_results": {"notes": ["DFT reaches this structure both by itself and after a learned potential has taken the relaxation's first steps. No distortion of lower symmetry was looked for, except any that an order of spins or orbitals brings, so the crystal may be unstable against one.", "No lower state came from starting with parallel or opposed spins."]}, "run_times": {"relaxation_and_ground_state": ["The learned potential PET-MAD, first guess at the structure, which DFT may not use (9 atoms): 11 s on 4 vCPUs (AMD EPYC).", "r²SCAN single point, 19 runs (9 atoms): from 13 s (128 k-points, light settings) to 45 s (120 k-points, spin-polarised, light settings) on 4 vCPUs (AMD EPYC), summing to 11 min.", "r²SCAN single point, 5 runs (spin-polarised, light settings): from 19 s (9 atoms, 120 k-points) to 43 s (18 atoms, 72 k-points) on 16 vCPUs (AMD EPYC), summing to 2.7 min.", "r²SCAN relaxation (9 atoms, 168 k-points, 10 steps): 34 s on 16 vCPUs (AMD EPYC).", "r²SCAN relaxation (9 atoms, 60 k-points, 8 steps): 29 s on 4 vCPUs (AMD EPYC).", "r²SCAN single point with band energies (9 atoms, 180 k-points, bands at 160 k-points): 29 s on 16 vCPUs (AMD EPYC).", "r²SCAN single point with density of states (9 atoms, 64 k-points, 512-point k-mesh for the density of states): 34 s on 4 vCPUs (AMD EPYC).", "r²SCAN+SOC single point with density of states (9 atoms, 64 k-points, 512-point k-mesh for the density of states): 51 s on 16 vCPUs (AMD EPYC).", "Together these used 2.0 vCPU-hours."]}}